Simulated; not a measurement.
{"formula": "Mg2Ti", "space_group": "P-3m1", "property": "Bader charges", "method": {"name": "r²SCAN, with Bader's analysis of the density", "program": "our DFT code", "known_error": "In our tests on over 100 crystals, our DFT code's and VASP's mean charges of an element differed by 0.01 e in the median, and by about 0.3 e at most, in perchlorates, where our DFT code's match a calculation with all the electrons."}, "notes": ["Sites are numbered by element in the order of the structure's list, and are given only where an element's atoms differ by 0.05 e or more.", "A Bader charge is not an oxidation state: in a salt it's usually smaller, and in an alloy it also counts how the atoms share the space.", "Our own script averages the atoms' charges, and gives any maximum of the density on a bond between two like atoms of a non-metal or metalloid to those atoms.", "Electrons between the atoms, as in an electride, count as an atom's unless the density has a maximum there."], "caution": "The crystal's structure or ground state is in some doubt; see the notes after the results.", "values": {"mean_charges_e": {"Mg": 0.76, "Ti": -0.46}, "charges_of_unlike_sites_e": {"Mg1": 0.6, "Mg2": 0.91}, "mean_basin_volumes_Å3": {"Mg": 13.9, "Ti": 23.4}, "electrons_outside_the_atoms_per_formula_unit": 1.05}, "structure": {"cell": {"a": 3.071, "c": 14.984}, "sites": [["Mg", "2d", "1/3", "2/3", 0.0869], ["Mg", "2d", "1/3", "2/3", 0.739], ["Ti", "2d", "1/3", "2/3", 0.4281]], "relaxed_in": "r²SCAN", "starting_structure": "a calculated one from the Open Quantum Materials Database"}, "ground_state": {"method": "r²SCAN", "program": "our DFT code", "energy_above_hull_meV_per_atom": 55, "magnetic_order": "antiferromagnetic", "kind_of_order_is_decided_in_this_method": false}, "notes_on_the_results": {"notes": ["The density has maxima away from the nuclei, whose 1.05 electrons per formula unit belong to no atom.", "The basins leave out 16% of the cell, where the density is under 0.001 electrons per bohr³ or belongs to no atom.", "The remaining notes are on the crystal's structure and ground state.", "Learned potentials relaxed some other structures of this formula and put them higher, and DFT didn't calculate them, so one may still be lower.", "The magnetic order is undecided, since the lowest states are too close to rank with confidence. Only some starts reach its moments, and DFT often gives such a metal moments that the real one lacks, so this one's may not be real."]}, "run_times": {"this_property": ["Our DFT code, r²SCAN single point with Bader charges (6 atoms, 972 k-points, spin-polarised): 2.2 min on 4 vCPUs (AMD EPYC)."]}}